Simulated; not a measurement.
{"formula": "Sr2ZnPtO6", "space_group": "R-3", "property": "lattice thermal conductivity", "of": {"temperature_K": 300}, "method": {"name": "the phonons' Boltzmann equation with three-phonon, four-phonon and isotope scattering but none by electrons or spins, and wave-like tunnelling between branches, on forces from r²SCAN", "program": "The DFT code, phono3py 4.13 and FourPhonon 1.3, with our own scripts for the force constants", "known_error": "In our tests near 300 K, some in PBEsol, crystals that were too anharmonic for this method or had imaginary modes came out at 0.3 to 4 times the measured value."}, "notes": ["The crystal is taken as perfectly ordered, and any mixing of its elements on one kind of site, as in a solid solution, would usually lower the conductivity, and greatly if their masses differ widely.", "The supercells' electrons are smeared by 0.2 eV, which weakens any anomaly that comes from the Fermi surface.", "Wavevectors q are in the reciprocal axes of the conventional cell.", "The values leave out spin–orbit coupling.", "The remaining notes are on the crystal's structure and ground state.", "Without a U, r²SCAN can turn an insulating oxide or halide with moments into a metal.", "The magnetic orders were compared without spin–orbit coupling, which is strong on Pt, and can change which is lowest.", "r²SCAN can give a metal moments that are too large, or that the real one lacks, and can choose the wrong order."], "caution": "Some of these results are doubtful; see the notes after them.", "values": {"conductivity_W_per_m_K": null}, "structure": {"cell": {"a": 5.643, "c": 13.498}, "sites": [["Sr", "6c", 0, 0, 0.2498], ["Zn", "3a", 0, 0, 0], ["Pt", "3b", 0, 0, 0.5], ["O", "18f", 0.0101, 0.4522, 0.2488]], "relaxed_in": "r²SCAN", "starting_structure": "a calculated one from the Open Quantum Materials Database"}, "ground_state": {"method": "r²SCAN", "program": "dft", "energy_above_hull_meV_per_atom": 34, "magnetic_order": "ferromagnetic"}, "notes_on_the_results": {"notes": ["The conductivity isn't settled, since at 300 K the calculated widths of its phonons are on average 8.1% of their frequencies, and we trust this perturbation theory only up to 8%. The fitted force constants give no imaginary phonon.", "The solution itself came to 1.10 W/(m K), as a mean over directions. That and the figures below may be far off, and count as no values. In our tests, crystals that were too anharmonic mostly came out at 0.4 to 0.9 times their measured conductivities, but CuI at 4 times. The force constants were fitted to the forces in 142 randomly displaced supercells, without the long-range forces of Born charges, which need a gap.", "By direction, the solution came to 1.08 W/(m K) in the plane of a and b, and 1.13 along c.", "The forces are those of the ferromagnetic state that was calculated, at 0 K. Heat that the spins carry is left out, and so is their scattering of phonons. That scattering would lower the lattice's part, above all where the spins are disordered. In r²SCAN the crystal has no gap, or one of under 0.1 eV. Heat that electrons carry, which is most of a good metal's, is left out, and so is their scattering of phonons. In our test, InAs, InSb and black phosphorus, whose calculated gaps are under 0.1 eV, came within 13% of their measured conductivities. Cu, TiC and θ-TaN came within 15% of the lattice's part in published calculations that have that scattering, but W was 4 times as high. Al was about 2 to 3.5 times as high as published even without it. TiN, HfN, TaC and NbC, which were checked for their high values, were 4 to 9 times as high as published lattice parts.", "The heat capacity is 2.79 MJ/(m³ K). In displacements as large as classical thermal motion's, the cubic forces are 18% of the harmonic ones. The strongest bonds set that figure, which says little of a loosely held atom. Over all the modes, most of which carry little heat, the phonons' widths are on average 8.1% of their frequencies. Four-phonon collisions make 29% of the scattering of those that carry the heat.", "Half of the heat is carried by phonons below 91 cm⁻¹, and nine tenths below 518, in a spectrum that reaches 705 and whose widest gap runs from 400 to 481. Half is carried by free paths of over 1.1 nm, in modes that hold 8.0% of the heat capacity. Half is carried by phonons that are faster than 1.9 km/s, and half by those that live longer than 0.66 ps. These medians follow whichever modes still carry the heat, so more scattering can raise them.", "By frequency, in steps of 100 cm⁻¹ from zero, the shares of the heat are 53, 21, 4, 10, 1 and 10%, with 2% above 600. By branch, counted from the lowest at each wavevector, the first 6 carry 15, 24, 9, 4, 3 and 2%, and the other 24 together 44%.", "These are the 8 modes with the largest shares of the heat on this mesh of 1,215 wavevectors, each with its number of equivalent wavevectors, its frequency, speed and lifetime, and their joint share: branch 3 at q = (0, 0, 1/5), ×2, 27 cm⁻¹, 5.4 km/s, 4.7 ps, 1.4%; branch 2 at q = (1/9, 0, 0), ×6, 19 cm⁻¹, 3.8 km/s, 1.9 ps, 1.3%; branch 1 at q = (1/9, 0, 0), ×6, 13 cm⁻¹, 4.0 km/s, 1.6 ps, 1.3%; branch 3 at q = (1/9, 0, 1/5), ×6, 49 cm⁻¹, 5.1 km/s, 1.0 ps, 1.1%; branch 3 at q = (1/9, 0, 0), ×6, 37 cm⁻¹, 4.6 km/s, 0.71 ps, 0.7%; branch 1 at q = (0, 1/9, 1/5), ×6, 23 cm⁻¹, 3.5 km/s, 1.5 ps, 0.7%; branch 2 at q = (0, 1/9, 2/5), ×6, 35 cm⁻¹, 2.7 km/s, 2.6 ps, 0.6%; branch 3 at q = (0, 0, 2/5), ×2, 53 cm⁻¹, 5.0 km/s, 2.3 ps, 0.6%. The modes nearest Γ also stand for the longer waves that the mesh misses, so their shares, and those of the lowest frequencies, depend on the mesh. The four-phonon rates are sampled at random, so the lifetime and share of a mode that is scattered mostly that way can be far off.", "It would be 33% higher without four-phonon scattering, the same with one isotope of each element, and 2% lower by relaxation times, which treat every collision as resisting the flow. Tunnelling between modes gives 37% of it, or 0.41 W/(m K), which is left out of the shares of the heat above. Our own correction for the longest sound waves, which phono3py's mesh samples poorly, gives 2% of the conductivity. In grains of 100 nm, whose walls scatter every phonon, it is 1.08 W/(m K), or 98% as much. That includes 0.41 W/(m K) of tunnelling, which was calculated again with the walls' scattering added to the modes' widths. Of the heat in those grains, tunnelling aside, half is carried below 94 cm⁻¹ and nine tenths below 520, and the lowest three branches carry 47%. With tunnelling, the conductivity within such a grain is 1.07 W/(m K) along a, 1.07 along b and 1.11 along c. Tunnelling isn't calculated again for the mean values without four-phonon scattering and with one isotope of each element, but is held at 0.41 W/(m K).", "By the fitted force constants, the lowest optical mode at Γ is 47 cm⁻¹, with 90% of its kinetic energy on O; and the lowest mode of the waves that double the cell, at q = (0, 1/2, 1), is 51 cm⁻¹, with 55% of its kinetic energy on O and 45% on Sr. A mode can be low because its atoms are heavy, so these shares needn't show which atom is held most loosely.", "At 300 K its phonons are strongly damped. Heat then also shifts their frequencies, which is left out, and can change the value by a third or more.", "A separate calculation of its harmonic spectrum, by frozen waves, found no imaginary mode at its own wavevectors.", "The remaining notes are on the crystal's structure and ground state.", "By the formula's charges, its Pt has four 5d electrons, and in an octahedron spin–orbit coupling usually leaves such an ion with no moment (J = 0). So the real crystal may well have no moments on Pt, and no order of them. In our tests K₂OsBr₆ and Ba₂YIrO₆ kept their moments even with the coupling, though both are really non-magnetic (Warzanowski et al., doi:10.1103/PhysRevB.108.125120, 2023; and Hammerath et al., arXiv:1707.06027, 2017)."]}, "run_times": {"this_property": ["Drawing of randomly displaced supercells: 1 s on 4 vCPUs (Intel Xeon).", "r²SCAN single point, 146 runs (spin-polarised): from 16 s (30 atoms, 50 k-points) to 1.7 min (50 atoms, 98 k-points) on 16 vCPUs (AMD EPYC), summing to 1.7 h.", "phono3py and FourPhonon, phonon Boltzmann transport with three-phonon scattering and randomly sampled four-phonon processes, after a fit of force constants to given forces (10 atoms, 1,215 three-phonon q-points): 5.9 min on 16 vCPUs (AMD EPYC).", "Together these used 29 vCPU-hours."]}}